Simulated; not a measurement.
{"material": "amorphous SiO₂/largely crystalline HfO₂ with an oxide layer of 75% Y and 25% Ta", "family": "dipole layers between amorphous silica and largely crystalline hafnia", "design": {"dopant": "Y", "codopant": "Ta", "share": 25}, "added_cations_1e14_per_cm2": {"Ta": 1.81, "Y": 5.44}, "method": "Learned potentials made this structure. NEP89 quenched the two films, and PET-MAD relaxed them, and then, with every mass set to 25 u, melted the middle of the stack at 5000 K, held it at 3200 K for 4.5 ps, cooled it to 1400 K in 9 ps and then to 100 K, and relaxed it. r²SCAN at 500 eV (PAW, Γ point, dipole correction) then relaxed it for up to 12 steps, towards 0.12 eV/Å. Atoms tagged 0 stayed where the potentials put them, and those tagged 2 moved as one body. The undoped stacks' and crystalline oxides' values were calculated beforehand in the DFT code, with the same PAW files. A threshold shift is the vacuum step of a blank, which is the same stack with a layer of HfO₂, less this stack's.", "check_against_measurements": "This method missed its check: for six elements, differences between mean shifts were 0.32 V off, where 0.25 was allowed and predicting no change gives 0.44. That supports a large change's direction, and not its size. The other quantities are unchecked. Measured with Y alone, in other stacks: −0.14 V for 0.1 nm of its oxide, and −0.22 V for 0.7 nm (Zheng et al., IEEE Transactions on Electron Devices, 2022).", "limits": "There is no silicon channel, gate metal or fixed charge, and the layer was put at the interface by hand. The potentials have no explicit long-range electrostatics. PET-MAD's energies favour large dipoles more than r²SCAN's do, so it probably exaggerates differences between layers. The slab's free faces can set its gap. The melt's height is fixed by an assumed volume for each oxide, which the added thickness mostly repeats.", "note": "This is one small glass. Its step scatters from glass to glass by 0.6 to 1.2 V, depending on the layer, so only the mean of many is a prediction. A state's shares are as the DFT code divides it among the atoms, and another division would give other shares.", "zero_of_the_shifts": "The blank only adds HfO₂ to HfO₂, which should shift nothing, yet its vacuum step lies 0.26 ± 0.05 V from that of the stack with no layer, for an unknown cause. So the zero of these shifts is unsure by about that much, and those from the blank were mostly more negative than the measured ones. This layer's mean shift is negative from the blank and positive from the stack with no layer, so the calculation doesn't show which way it moves a threshold.", "threshold_shift_of_all_cells_V": {"mean": -0.205, "standard_error": 0.072, "cells": 128, "mean_from_the_stack_with_no_layer": 0.06}, "r2SCAN": {"vacuum_step_hafnia_less_silica_eV": -0.72, "slab_gap_eV": 4.268, "highest_filled_state_shares": {"O": 0.95, "Si": 0.0, "Hf": 0.04, "Y": 0.01, "Ta": 0.0}, "lowest_empty_state_shares": {"O": 0.43, "Si": 0.0, "Hf": 0.54, "Y": 0.01, "Ta": 0.02}, "threshold_shift_V": -0.873, "largest_force_left_eV_per_angstrom": 0.12, "dopants": {"Ta": {"effective_coordination_number": 4.73, "oxygen_bond_angstrom": 1.929, "share_of_its_oxygens_on_Si": 0.11, "share_of_its_oxygens_on_Hf": 0.56}, "Y": {"effective_coordination_number": 5.58, "oxygen_bond_angstrom": 2.271, "share_of_its_oxygens_on_Si": 0.4, "share_of_its_oxygens_on_Hf": 0.52}}, "Si_O_Si_bridges": 45, "oxygens_on_one_Si": 7, "O_O_bonds": 0}, "structure_from_the_learned_potentials": {"cell_angstrom": [10.5, 10.5, 29.0], "elements": "O O O Si O O Si O O Si Si Si O O Si Si O Si O Si O Si Si Si O O Si O Si O O O Si Si O O Si O O Si O O Si O O O O O O O O O O Si O Si Si O O Si O O O O O O O O Si O O O O O O O Hf Hf Hf Hf Hf Hf O Hf O Hf O O O O Hf O Hf O O O Hf O O Hf O O O O O O Hf Hf O O O O Hf Hf O O O O O O O O O O Hf O O O O O Hf Hf Hf Hf O Hf O Hf O O O O O Hf O Y Y O O O Y O Ta O O Y O O O O O Ta Y O Y O", "tags": "1001000010000011101111011111001000101000010000101111001100011000011101012112222121111112122211222211221111112121212121112122212122112222121212211111111111111111111111", "positions_angstrom": [[7.792, 5.804, 14.815], [1.394, 6.51, 7.279], [8.62, 4.161, 5.022], [0.717, 6.054, 10.636], [8.257, 10.079, 8.562], [5.277, 7.773, 5.494], [3.845, 8.242, 6.062], [9.301, 0.424, 6.46], [4.662, 8.491, 9.912], [4.896, 7.31, 8.772], [1.675, 0.043, 8.648], [8.517, 4.153, 8.15], [9.757, 8.275, 7.193], [2.667, 0.768, 7.61], [8.078, 9.7, 10.179], [7.137, 1.997, 10.679], [6.011, 2.634, 11.702], [6.628, 7.547, 6.348], [4.67, 5.938, 9.595], [2.422, 0.471, 11.744], [4.144, 2.339, 9.844], [6.872, 7.742, 11.974], [4.367, 3.67, 6.065], [4.318, 8.464, 11.487], [9.328, 9.733, 11.265], [0.032, 4.553, 10.652], [8.985, 4.232, 10.966], [0.593, 6.734, 12.085], [2.022, 5.938, 5.897], [6.277, 7.185, 7.914], [7.386, 8.246, 10.47], [3.202, 4.806, 5.93], [3.911, 0.792, 6.6], [8.727, 9.536, 7.111], [6.618, 2.479, 9.228], [3.847, 7.892, 7.666], [9.125, 9.514, 12.92], [3.892, 2.138, 5.642], [4.679, 3.568, 7.654], [0.535, 7.675, 8.0], [0.061, 2.708, 6.191], [8.58, 2.626, 11.11], [7.195, 4.681, 5.692], [7.486, 8.92, 6.28], [1.434, 8.998, 8.244], [0.747, 5.16, 5.18], [10.472, 1.097, 15.813], [3.81, 9.864, 5.819], [0.123, 7.03, 9.45], [7.108, 0.398, 10.724], [5.631, 8.747, 12.346], [3.395, 1.713, 12.127], [7.202, 4.192, 7.23], [10.064, 4.243, 5.842], [8.668, 4.807, 12.429], [3.683, 5.696, 10.872], [5.148, 2.332, 8.582], [7.341, 6.294, 5.631], [0.371, 0.977, 8.446], [4.384, 2.75, 11.396], [2.126, 0.27, 10.176], [2.702, 7.331, 5.307], [9.688, 4.899, 7.293], [8.979, 2.593, 8.266], [5.714, 4.137, 5.214], [2.228, 5.645, 10.224], [4.06, 4.327, 11.673], [8.217, 4.762, 9.623], [9.943, 1.676, 7.315], [3.662, 7.011, 11.866], [5.21, 1.019, 7.596], [3.215, 9.524, 12.067], [9.959, 0.887, 23.978], [3.227, 1.761, 16.015], [10.15, 9.762, 20.358], [1.209, 3.28, 21.962], [2.962, 4.697, 22.443], [1.209, 2.034, 23.55], [8.215, 7.279, 23.553], [8.086, 6.018, 19.615], [6.461, 4.698, 22.443], [8.519, 2.924, 19.787], [5.983, 1.457, 16.745], [8.261, 9.136, 19.74], [8.641, 3.026, 17.71], [5.624, 5.715, 16.885], [2.951, 7.196, 20.27], [8.221, 8.528, 21.971], [9.933, 1.727, 20.125], [1.211, 5.808, 22.163], [9.962, 9.943, 22.456], [1.213, 8.529, 21.97], [2.892, 5.584, 18.798], [7.842, 10.29, 18.148], [9.965, 8.575, 23.932], [2.961, 8.577, 23.926], [8.21, 2.032, 23.548], [2.959, 3.33, 23.918], [8.586, 2.976, 14.9], [1.666, 0.72, 16.718], [9.96, 3.328, 23.923], [4.71, 0.559, 22.159], [1.762, 4.695, 17.39], [6.77, 7.533, 19.805], [5.038, 7.17, 15.802], [9.47, 7.513, 19.403], [4.783, 8.169, 19.882], [8.576, 4.532, 16.21], [4.712, 5.812, 22.155], [10.285, 5.393, 15.605], [6.458, 3.328, 23.914], [3.147, 4.373, 20.33], [2.959, 9.945, 22.452], [5.76, 0.539, 18.599], [2.966, 6.134, 23.971], [6.666, 2.092, 19.64], [8.213, 0.555, 22.164], [1.826, 7.271, 18.081], [1.189, 9.918, 18.299], [7.579, 5.743, 17.696], [2.96, 0.889, 23.974], [9.501, 4.681, 20.184], [1.208, 0.557, 22.165], [4.708, 3.285, 21.96], [6.46, 9.946, 22.452], [6.616, 4.63, 20.286], [6.462, 6.135, 23.97], [4.591, 9.365, 18.275], [8.216, 3.28, 21.962], [8.213, 5.808, 22.159], [1.198, 0.896, 19.807], [4.91, 3.293, 19.828], [4.709, 2.035, 23.544], [4.714, 7.281, 23.55], [9.961, 6.133, 23.976], [9.962, 4.695, 22.448], [6.314, 9.877, 20.317], [1.212, 7.28, 23.554], [4.198, 1.572, 19.244], [6.463, 8.577, 23.923], [2.64, 9.852, 20.366], [4.712, 8.534, 21.967], [6.458, 0.888, 23.972], [1.264, 8.345, 19.711], [10.26, 8.702, 13.775], [9.574, 6.482, 13.754], [3.395, 8.156, 16.732], [3.807, 4.591, 15.634], [5.184, 2.735, 14.087], [4.553, 6.717, 18.38], [10.348, 1.996, 13.833], [1.205, 0.445, 12.768], [1.838, 4.944, 15.542], [6.385, 4.077, 15.958], [1.312, 3.587, 14.377], [1.846, 8.56, 13.707], [1.588, 1.958, 18.283], [8.733, 0.367, 13.666], [2.071, 6.753, 14.941], [8.069, 8.199, 12.989], [2.359, 9.612, 15.538], [4.754, 2.81, 15.822], [6.655, 4.488, 13.522], [6.422, 6.236, 12.15], [8.29, 1.272, 16.388], [4.577, 4.243, 18.068]]}, "structure_after_r2SCAN": {"cell_angstrom": [10.5, 10.5, 29.0], "elements": "O O O Si O O Si O O Si Si Si O O Si Si O Si O Si O Si Si Si O O Si O Si O O O Si Si O O Si O O Si O O Si O O O O O O O O O O Si O Si Si O O Si O O O O O O O O Si O O O O O O O Hf Hf Hf Hf Hf Hf O Hf O Hf O O O O Hf O Hf O O O Hf O O Hf O O O O O O Hf Hf O O O O Hf Hf O O O O O O O O O O Hf O O O O O Hf Hf Hf Hf O Hf O Hf O O O O O Hf O Y Y O O O Y O Ta O O Y O O O O O Ta Y O Y O", "tags": "1001000010000011101111011111001000101000010000101111001100011000011101012112222121111112122211222211221111112121212121112122212122112222121212211111111111111111111111", "positions_angstrom": [[7.648, 5.749, 14.668], [1.394, 6.51, 7.279], [8.62, 4.161, 5.022], [0.737, 6.005, 10.576], [8.257, 10.079, 8.562], [5.277, 7.773, 5.494], [3.845, 8.242, 6.062], [9.301, 0.424, 6.46], [4.671, 8.501, 9.888], [4.896, 7.31, 8.772], [1.675, 0.043, 8.648], [8.517, 4.153, 8.15], [9.757, 8.275, 7.193], [2.667, 0.768, 7.61], [8.061, 9.691, 10.146], [7.2, 1.992, 10.58], [6.18, 2.68, 11.641], [6.628, 7.547, 6.348], [4.663, 5.936, 9.564], [2.384, 0.444, 11.697], [4.308, 2.355, 9.971], [6.829, 7.702, 11.845], [4.367, 3.67, 6.065], [4.314, 8.474, 11.455], [9.314, 9.673, 11.222], [0.061, 4.507, 10.565], [9.02, 4.21, 10.895], [0.56, 6.716, 12.005], [2.022, 5.938, 5.897], [6.277, 7.185, 7.914], [7.356, 8.245, 10.375], [3.202, 4.806, 5.93], [3.911, 0.792, 6.6], [8.727, 9.536, 7.111], [6.68, 2.447, 9.131], [3.847, 7.892, 7.666], [9.043, 9.419, 12.852], [3.892, 2.138, 5.642], [4.679, 3.568, 7.654], [0.535, 7.675, 8.0], [0.061, 2.708, 6.191], [8.682, 2.583, 11.028], [7.195, 4.681, 5.692], [7.486, 8.92, 6.28], [1.434, 8.998, 8.244], [0.747, 5.16, 5.18], [10.355, 1.046, 15.362], [3.81, 9.864, 5.819], [0.126, 7.003, 9.426], [7.126, 0.398, 10.706], [5.636, 8.725, 12.3], [3.257, 1.713, 12.065], [7.202, 4.192, 7.23], [10.064, 4.243, 5.842], [8.658, 4.828, 12.311], [3.71, 5.672, 10.857], [5.148, 2.332, 8.582], [7.341, 6.294, 5.631], [0.371, 0.977, 8.446], [4.471, 2.724, 11.649], [2.16, 0.23, 10.133], [2.702, 7.331, 5.307], [9.688, 4.899, 7.293], [8.979, 2.593, 8.266], [5.714, 4.137, 5.214], [2.25, 5.593, 10.21], [4.142, 4.359, 11.688], [8.207, 4.768, 9.606], [9.943, 1.676, 7.315], [3.612, 7.034, 11.81], [5.21, 1.019, 7.596], [3.229, 9.538, 12.022], [9.821, 0.661, 23.44], [3.057, 1.693, 15.551], [10.004, 9.552, 19.82], [1.072, 3.054, 21.424], [2.824, 4.472, 21.905], [1.071, 1.809, 23.012], [8.077, 7.054, 23.015], [7.981, 5.831, 19.218], [6.323, 4.473, 21.905], [8.381, 2.708, 19.269], [5.803, 1.309, 16.189], [8.12, 8.946, 19.191], [8.507, 2.728, 17.213], [5.622, 5.597, 16.36], [2.844, 6.991, 19.723], [8.083, 8.303, 21.433], [9.774, 1.511, 19.639], [1.073, 5.582, 21.625], [9.824, 9.718, 21.918], [1.075, 8.304, 21.432], [2.807, 5.384, 18.269], [7.691, 10.063, 17.569], [9.827, 8.35, 23.394], [2.823, 8.352, 23.388], [8.073, 1.807, 23.01], [2.821, 3.104, 23.38], [8.428, 2.883, 14.423], [1.515, 0.536, 16.229], [9.822, 3.103, 23.385], [4.572, 0.334, 21.621], [1.671, 4.409, 16.934], [6.641, 7.344, 19.269], [4.989, 7.02, 15.268], [9.352, 7.313, 18.9], [4.659, 7.973, 19.351], [8.485, 4.278, 15.878], [4.574, 5.586, 21.617], [10.176, 5.182, 15.328], [6.32, 3.103, 23.376], [3.057, 4.176, 19.784], [2.821, 9.72, 21.914], [5.626, 0.345, 18.044], [2.828, 5.909, 23.433], [6.536, 1.87, 19.102], [8.075, 0.33, 21.626], [1.703, 7.046, 17.554], [1.015, 9.703, 17.766], [7.483, 5.458, 17.332], [2.822, 0.664, 23.436], [9.391, 4.454, 19.667], [1.07, 0.332, 21.627], [4.57, 3.06, 21.422], [6.322, 9.721, 21.914], [6.481, 4.408, 19.774], [6.324, 5.91, 23.432], [4.47, 9.162, 17.747], [8.078, 3.054, 21.424], [8.075, 5.583, 21.621], [1.031, 0.657, 19.302], [4.799, 3.074, 19.29], [4.571, 1.81, 23.006], [4.576, 7.056, 23.012], [9.823, 5.908, 23.438], [9.824, 4.469, 21.91], [6.184, 9.686, 19.771], [1.074, 7.055, 23.016], [4.074, 1.362, 18.699], [6.325, 8.352, 23.385], [2.497, 9.633, 19.826], [4.574, 8.308, 21.429], [6.32, 0.663, 23.434], [1.118, 8.12, 19.168], [10.162, 8.653, 13.738], [9.476, 6.442, 13.676], [3.306, 7.948, 16.222], [3.679, 4.52, 15.162], [4.854, 2.763, 13.533], [4.471, 6.493, 17.836], [10.194, 1.971, 13.39], [1.073, 0.325, 12.586], [1.715, 4.779, 15.117], [6.259, 3.88, 15.456], [1.167, 3.514, 13.869], [1.712, 8.372, 13.31], [1.451, 1.738, 17.804], [8.52, 0.244, 13.562], [1.917, 6.614, 14.618], [8.017, 8.101, 12.881], [2.31, 9.465, 15.101], [4.568, 2.721, 15.383], [6.578, 4.454, 13.235], [6.361, 6.207, 11.916], [8.122, 1.0, 15.776], [4.523, 3.971, 17.471]]}, "run_times": ["melt and quench of 2 cells with the learned potential PET-MAD, 64 runs (166 atoms): 3,038 to 5,411 s each on 4 vCPUs (AMD EPYC).", "r²SCAN relaxation, 128 runs (166 atoms): 117 to 782 s each on 16 vCPUs (AMD EPYC, Intel Xeon).", "HSE06 single point, 4 runs (166 atoms): 373 to 841 s each on 16 vCPUs (AMD EPYC, Intel Xeon)."]}